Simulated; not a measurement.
{"formula": "Mn2AsP", "space_group": "Pmma", "property": "plasma frequency and Fermi velocity", "method": {"name": "r²SCAN", "program": "The DFT code and BoltzTraP2 26.3.1", "known_error": "In our tests on 28 metals, its plasma frequencies missed the measured ones by 13% in the median and were mostly too high, most of all in the magnets Fe and FeSn, at 1.7 and 2.6 times the measured."}, "notes": ["BoltzTraP2 interpolated the bands from 1800 irreducible k-points. The sums over the Fermi surface are at 300 K, without spin–orbit coupling. The plasma frequency is Drude's, unscreened. All electrons are taken to have one mean free path λ, which isn't calculated. Correlations that make electrons heavier are left out.", "These are the figures of the magnetic order that is given, and can change much with that order.", "The remaining notes are on the crystal's structure and ground state.", "r²SCAN can give a metal moments that are too large, or that the real one lacks, and can choose the wrong order.", "r²SCAN's large moments on Mn made several metals' volumes over 5% too large in our tests."], "caution": "The crystal's structure or ground state is in some doubt; see the notes after the results.", "values": {"plasma_frequency_eV": 5.15, "rms_fermi_velocity_1e5_m_per_s": 6.21, "resistivity_times_mean_free_path_1e-16_ohm_m2": 12.2, "lowest_plasma_frequency_eV": 4.89, "highest_plasma_frequency_eV": 5.61, "resistivity_times_mean_free_path_along_best_axis_1e-16_ohm_m2": 10.2, "resistivity_times_mean_free_path_along_worst_axis_1e-16_ohm_m2": 13.5, "spin_polarisation_of_current_percent": 46}, "structure": {"cell": {"a": 5.591, "b": 3.646, "c": 6.326}, "sites": [["Mn", "2a", 0, 0, 0], ["Mn", "2d", 0, 0.5, 0.5], ["As", "2e", 0.25, 0, 0.3334], ["P", "2f", 0.25, 0.5, 0.8324]], "relaxed_in": "r²SCAN", "starting_structure": "a calculated one from the Materials Project"}, "ground_state": {"method": "r²SCAN", "program": "dft", "energy_above_hull_meV_per_atom": 38, "magnetic_order": "ferromagnetic"}, "notes_on_the_results": {"notes": ["The plasma frequency is 5.61 eV along a, 4.92 along b and 4.89 along c, with a root mean square of 5.15.", "The resistivity times λ is 10.2 × 10⁻¹⁶ Ω m² along a, 13.5 along c and 13.5 along b, with a harmonic mean of 12.2.", "The mean plasma frequency is 4.41 eV for the majority spin and 2.67 eV for the minority spin, which add in squares. In these sums the two spins have 0.23 and 0.19 states per eV and atom, with root-mean-square velocities of 7.18 and 4.78 × 10⁵ m/s. With one relaxation time, the current's spin polarisation is 46%, in favour of the majority spin.", "The remaining notes are on the crystal's structure and ground state.", "The crystal's relaxation moved far from the starting structure.", "The crystal's relaxation began in space group Pmc2_1 with 8 atoms in the primitive cell, and ended within 0.03 Å of the higher symmetry of space group Pmma.", "Another structure of this formula, one from OQMD in space group P-6m2, lies 20 meV per atom below the crystal."]}, "run_times": {"this_property": ["r²SCAN single point with band energies, 10 runs (8 atoms, 672 k-points, spin-polarised): from 13 s (bands at 345 k-points) to 42 s (bands at 600 k-points) on 16 vCPUs, summing to 3.6 min.", "BoltzTraP2, band interpolation and Boltzmann transport, 4 runs (8 atoms): from 7 s (12 bands, 105 irreducible k-points) to 26 s (14 bands, 1,800 irreducible k-points) on 4 vCPUs (AMD EPYC), summing to 51 s.", "Together these used 62 vCPU-minutes."]}}